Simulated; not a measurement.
{"formula": "BaSbO2Cl", "space_group": "Cmcm", "property": "effective masses", "method": {"name": "r²SCAN without spin–orbit coupling or phonons, as the bare bands' conductivity masses, averaged over each edge's carriers at 300 K", "program": "The DFT code and BoltzTraP2 26.3.1", "known_error": "We have no test on bands as narrow as its holes', whose masses depend strongly on the functional, and whose real carriers often hop as small polarons, while in our tests the electrons' masses of 12 semiconductors were 8% off HSE06's."}, "notes": ["A carrier's mass is the harmonic mean over directions.", "The distance to the next band is the least at one k-point, among the states within 0.1 eV of the edge.", "Spin–orbit coupling on its heavy atoms can change the masses markedly.", "Coordinates of k are in the reciprocal axes of the conventional cell.", "The remaining notes are on the crystal's structure and ground state.", "The gap in r²SCAN is typically 20 to 30% too narrow, by our tests."], "structure": {"cell": {"a": 5.88, "b": 12.924, "c": 5.544}, "sites": [["Ba", "4c", 0, 0.1278, 0.25], ["Sb", "4c", 0, 0.4311, 0.25], ["O", "8e", 0.2837, 0, 0], ["Cl", "4c", 0, 0.7518, 0.25]], "relaxed_in": "r²SCAN", "starting_structure": "a measured one from the Crystallography Open Database"}, "values": {"electron_mass_mₑ": 0.91, "electron_masses_by_direction_mₑ": {"along c": 0.53, "along a": 1.1, "along b": 2.1}, "electron_density_of_states_mass_mₑ": 1.6, "effective_density_of_conduction_states_at_300_K_per_cm3": 5.1e+19, "conduction_bottom_at": "near k = (0.35, 0.06, 0)", "distance_to_the_next_conduction_band_eV": 0.89, "hole_mass_mₑ": 3.2, "hole_masses_by_direction_mₑ": {"along a": 1.9, "along c": 2.5, "along b": 22}, "hole_density_of_states_mass_mₑ": 6.0, "effective_density_of_valence_states_at_300_K_per_cm3": 3.7e+20, "valence_top_at": "zone-boundary point k = (0.5, 0.5, 0)", "distance_to_the_next_valence_band_eV": 1.19}, "ground_state": {"method": "r²SCAN", "program": "dft", "energy_above_hull_meV_per_atom": 0, "magnetic_order": "none"}, "run_times": {"this_property": ["r²SCAN single point with band energies, 2 runs (10 atoms, 48 k-points): 9 s (bands at 2 k-points) and 16 s (bands at 58 k-points) on 4 vCPUs (AMD EPYC).", "r²SCAN single point with band energies, 4 runs (10 atoms, 48 k-points): from 10 s (bands at 320 k-points) to 15 s (bands at 231 k-points) on 16 vCPUs (AMD EPYC), summing to 52 s.", "BoltzTraP2, band interpolation and Boltzmann transport (10 atoms, 2 bands, 466 irreducible k-points): 4 s on 4 vCPUs (AMD EPYC).", "Together these used 16 vCPU-minutes."]}}